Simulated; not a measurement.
{"formula": "BiMo2O7(O3)", "space_group": "P2_1/m", "property": "band gap and magnetic moments under pressure", "method": {"name": "r²SCAN+rVV10, from cells of slightly less and more volume with the shape and atoms relaxed, at 0 K", "program": "dft", "known_error": "In our tests of r²SCAN on nine mostly stiff crystals without moments, the gap's dE/d ln V was on average 1.0 eV from the measured one and its dE/dP 7 meV per GPa, though a soft crystal's error per GPa can be many times that, and those tests say nothing of a magnet's slopes."}, "notes": ["Its molecules, chains or layers are only weakly bound to one another, so the modulus, and any slope per GPa, is rough.", "The slopes leave out spin–orbit coupling, which can change them.", "The remaining notes are on the crystal's structure and ground state.", "r²SCAN+rVV10 can choose the wrong magnetic order, or give one to a crystal that really has none."], "caution": "Some of these results are doubtful; see the notes after them.", "values": {"gap_slope_with_pressure_meV_per_GPa": -5.9, "gap_slope_with_log_volume_eV": 0.23, "least_direct_gap_slope_with_log_volume_eV": null, "log_moment_slope_with_log_volume": -0.01, "hydrostatic_bulk_modulus_GPa": 38.6}, "structure": {"cell": {"a": 5.701, "b": 11.502, "c": 6.155, "beta": 115.14}, "sites": [["Bi", "2e", 0.2461, 0.25, 0.1433], ["Mo", "4f", 0.4087, 0.596, 0.2952], ["O", "2e", 0.5148, 0.25, 0.5536], ["O", "2e", 0.9468, 0.25, 0.4288], ["O", "4f", 0.0144, 0.154, 0.3453], ["O", "4f", 0.079, 0.6168, 0.1369], ["O", "4f", 0.4479, 0.0662, 0.3382], ["O", "4f", 0.4498, 0.1243, 0.8942]], "relaxed_in": "r²SCAN+rVV10", "starting_structure": "a calculated one from the Alexandria database"}, "ground_state": {"method": "r²SCAN+rVV10", "program": "dft", "energy_above_hull_meV_per_atom": 133, "band_gap_eV": 1.62, "band_gap_with_spin_orbit_eV": 1.61, "magnetic_order": "ferromagnetic", "kind_of_order_is_decided_in_this_method": false}, "notes_on_the_results": {"notes": ["With 2% less and more volume (steps of 0.02 in ln V), and the shape and atoms relaxed, in the same magnetic order, the pressure changes by +0.82 and −0.73 GPa, which is a bulk modulus of 38.6 GPa. Each 1% of volume changes a by 0.60%, b by 0.18% and c by 0.19%, and the angles too.", "The r²SCAN+rVV10 gap changes by −3 meV when squeezed and by +6 meV when stretched, so dE/d ln V is 0.23 eV and dE/dP is −5.9 meV per GPa. The two sides differ, so that slope is rough.", "The least direct gap changes by −5 meV when squeezed and by +19 meV when stretched. Those make no single slope. The squeezed side alone gives a dE/d ln V of 0.26 eV and the stretched side 0.96, and neither counts as a result.", "The integral of the spin density's size, which is 0.08 μB per atom, changes by +0.02% when squeezed and by −0.02% when stretched, so d ln m/d ln V is −0.01. The net moment doesn't change.", "A small strain leads to a lower energy, so the structure may be unstable, and these results are for it with its symmetry kept.", "A slope of under 1 eV in the volume is within the method's error, so even its sign is unsure.", "The remaining notes are on the crystal's structure and ground state.", "The magnetic order is undecided, since the lowest states are too close to rank with confidence.", "Where a spin is spread over several atoms, as here, the gap in r²SCAN+rVV10 was typically about half of HSE06's in our tests."]}, "run_times": {"this_property": ["r²SCAN+rVV10 relaxation in a fixed cell, 9 runs (26 atoms, 126 k-points, spin-polarised): from 37 s (1 step) to 2.6 min (8 steps) on 16 vCPUs (AMD EPYC), summing to 14 min.", "r²SCAN+rVV10 single point with band energies, 3 runs (26 atoms, 126 k-points, bands at 54 k-points, spin-polarised): 32 to 34 s each on 16 vCPUs (AMD EPYC), summing to 98 s.", "Together these used 4.0 vCPU-hours."]}}